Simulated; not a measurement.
{"formula": "Ag2MgGeS4", "space_group": "I-4", "property": "point defect", "of": {"defect": "Al on Ge's site"}, "method": {"name": "HSE06 supercell at one k-point, with the atoms held where r²SCAN left them after a search in PBEsol, and corrected for its size", "program": "VASP 6.6.1, with our DFT code for the band gap and the permittivities, and pydefect 0.10.1 for the correction", "known_error": "Only two deep acceptors' levels were checked, which were 0.06 and 0.13 eV deeper than measured."}, "notes": ["Charges from +3 to −1 were calculated, in a supercell of 48 atoms whose images lie 10.6 Å apart. There, at one mean-value k-point, away from Γ, VASP relaxed 17 defect structures with PBEsol, and then, with r²SCAN, the best at each charge that the defect held. A relaxation stops, often at its first step in the second functional, once it is predicted to gain under 4 meV more in the first or 8 meV in the second, and that gain is counted. One that runs out of steps may have up to 50 meV left. The size correction (after Kumagai and Oba) uses a static permittivity of 7.9 to 8.3 by axis.", "Each charge's spin was chosen at a k-point that splits degenerate levels, and in PBEsol unless another came close there, so a higher one may be the true one. Only the nearest neighbours are listed, so longer bonds may be left out.", "The remaining notes are on the crystal's structure and ground state.", "r²SCAN puts Cu's and Ag's filled d levels too high, so such a compound's gap is typically 0.6 to 1.1 eV too narrow, and can close."], "caution": "Some of these results are doubtful; see the notes after them.", "structure": {"cell": {"a": 5.754, "c": 10.812}, "sites": [["Ag", "2a", 0, 0, 0], ["Ag", "2c", 0, 0.5, 0.25], ["Mg", "2b", 0, 0, 0.5], ["Ge", "2d", 0, 0.5, 0.75], ["S", "8g", 0.217, 0.2689, 0.6314]], "relaxed_in": "r²SCAN", "starting_structure": "a calculated one, made by putting other elements into a structure from the Materials Project or the Crystallography Open Database and relaxing it with the learned potential PET-OMat"}, "values": {"host_band_gap_eV": 2.43, "stable_charges": [0, -1], "further_charges_may_be_stable": true, "transition_levels": [{"charges": "0/-1", "above_valence_band_eV": null, "below_conduction_band_eV": null}]}, "ground_state": {"method": "r²SCAN", "program": "our DFT code", "energy_above_hull_meV_per_atom": 3, "magnetic_order": "none"}, "notes_on_the_results": {"notes": ["VASP then ran HSE06 on three of the defect's structures and on the perfect cell, with the atoms held. Those are the states that were stable in r²SCAN or might become so, and the hybrid hasn't tested any other charge. The valence-band top is the perfect cell's highest level, moved by r²SCAN's step from its k-point to the true top, and the gap of 2.4 eV is HSE06's by our DFT code.", "A carrier is widely spread in the hybrid. In so small a cell its exchange with itself and the size correction then make its level too deep, so that isn't settled. In our tests such acceptors came out 0.15 to 0.35 eV deeper than measured.", "A charge of +1 isn't counted, since its last carriers are probably the band's own, which only so small a cell holds near the defect.", "As the Fermi level rises through the gap, the defect's charge seems to go from +1 to 0, then −1. (+1/0) isn't settled, and came out 0.03 eV above the valence-band top and 2.39 eV below the conduction-band bottom. (0/−1) isn't settled, and came out 0.40 eV above the valence-band top and 2.02 eV below the conduction-band bottom.", "Counting from the valence-band top, the study from r²SCAN's energies, in the same gap, has (0/−1) at 0.25 eV.", "At a charge of −1, it has 4 S at 2.24 Å, where Ge had 4 S at 2.23 Å. At a charge of 0, with one unpaired electron, it has 4 S at 2.24 Å, where Ge had 4 S at 2.23 Å. At a charge of +1, with two unpaired electrons, it has 4 S at 2.25 Å, where Ge had 4 S at 2.23 Å.", "At a charge of +1 and 0 a carrier has a wide orbital, which in so small a cell gains up to 0.12 eV too much by exchange with itself, so it may be bound that much less.", "HSE06 often makes so wide a gap too narrow, by a few tenths of an eV or, in the widest, by over 2 eV, so levels may lie further from one edge or both than is given, and one just inside the true gap may be missed."]}, "run_times": {"this_property": ["Our DFT code, r²SCAN single point (8 atoms, 4×4×4 k-mesh): 7 s on 4 vCPUs (AMD EPYC).", "Our DFT code, HSE06 single point with band energies (8 atoms, 4×4×4 k-mesh, bands at 1 k-point): 36 s on 16 vCPUs (AMD EPYC).", "Our DFT code, r²SCAN single point with band energies (8 atoms, 5×5×5 k-mesh, bands at 4 k-points): 7 s on 4 vCPUs (AMD EPYC).", "Our DFT code, r²SCAN DFPT Γ-point phonons, permittivity and Born charges with their ground state (8 atoms, 75 k-points, further k-points of its own for the field's response): 33 s on 16 vCPUs (AMD EPYC).", "pydefect, finite-size charge corrections, 27 runs: 1 to 4 s each on 4 vCPUs (Intel Xeon), summing to 57 s.", "Its runs, timed or not, include those on the perfect crystal, and the semilocal search for the defect's structures."]}}